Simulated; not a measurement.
{"formula": "Cs2Co(SO4)2·6H2O", "space_group": "P2_1/c", "property": "a calculation that gave no result", "of": {"calculation": "Bader's analysis"}, "method": {"name": "Bader's analysis, for the crystal as relaxed in r²SCAN+U (U = 2.3 eV on Co)", "program": "dft"}, "notes": ["The remaining notes are on the crystal's structure and ground state.", "In our tests on oxides, the gap in r²SCAN with a U missed measured ones by 0.5 eV on average, and was about as often too wide as too narrow.", "r²SCAN+U can choose the wrong magnetic order, or give one to a crystal that really has none."], "caution": "The crystal's structure or ground state is in some doubt; see the notes after the results.", "structure": {"cell": {"a": 6.371, "b": 12.794, "c": 9.305, "beta": 106.88}, "sites": [["Cs", "4e", 0.3519, 0.1464, 0.6321], ["Co", "2a", 0, 0, 0], ["H", "4e", 0.0248, 0.6835, 0.6523], ["H", "4e", 0.0779, 0.5962, 0.7759], ["H", "4e", 0.0844, 0.1285, 0.2385], ["H", "4e", 0.3118, 0.6406, 0.5214], ["H", "4e", 0.3155, 0.0972, 0.2151], ["H", "4e", 0.3335, 0.5628, 0.399], ["S", "4e", 0.2611, 0.6444, 0.1018], ["O", "4e", 0.0023, 0.1097, 0.8297], ["O", "4e", 0.0613, 0.6817, 0.1387], ["O", "4e", 0.16, 0.1112, 0.1638], ["O", "4e", 0.1999, 0.5779, 0.9663], ["O", "4e", 0.2949, 0.5663, 0.4935], ["O", "4e", 0.3906, 0.7355, 0.0782], ["O", "4e", 0.3985, 0.5819, 0.2299]], "relaxed_in": "r²SCAN+U (U = 2.3 eV on Co)", "starting_structure": "a calculated one from the Materials Project"}, "ground_state": {"method": "r²SCAN+U", "program": "dft", "energy_above_hull_meV_per_atom": 0, "magnetic_order": "ferromagnetic", "kind_of_order_is_decided_in_this_method": false}, "notes_on_the_results": {"notes": ["The DFT code has no result, since this run didn't finish.", "The remaining notes are on the crystal's structure and ground state.", "The magnetic order is undecided, since the lowest states are too close to rank with confidence."]}, "run_times": {"this_calculation": ["r²SCAN+U single point with Bader charges, stopped by an error, 2 runs (62 atoms, 63 k-points, spin-polarised): 3.9 to 6.0 min each on 16 vCPUs (AMD EPYC).", "r²SCAN+U single point with Bader charges, stopped by an error (62 atoms, 63 k-points, spin-polarised): 6.1 min on 32 vCPUs (AMD EPYC).", "Together these used 5.9 vCPU-hours."]}}